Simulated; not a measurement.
{"series": "Zr(CH3)2(Cp)* → Zr(CH3)(Cp)* + CH3* (Cp is cyclopentadienyl, C5H5), on the clean faces of conductors", "what_changes": "the face", "about": "These values are gathered from the members' own records, and the series may have further members that aren't given here. A pair of members is compared in the methods that have both. The methods disagree on it if two put it in opposite orders, each by more than any stated margin, and it's otherwise too close to tell if one is within that margin. Signs are counted likewise. A percentage is null where the mean size is within the margin. Agreement between methods doesn't show that they're right.", "quantities": [{"quantity": "the reaction's energy, in eV", "methods_and_checks": ["Plane-wave PAW DFT. rev-vdW-DF2 made the structures and vibrations, from starts that learned potentials proposed, and r²SCAN+rVV10, optB88-vdW and RPBE are single points on those structures. optB88-vdW is close kin to rev-vdW-DF2, so their agreement shows little, and RPBE has no dispersion, so it binds large fragments too weakly. A star marks what is adsorbed. Each fragment is alone in its cell on a clean face, where a film that grows is crowded and rough. Energies are electronic, with no zero-point energy unless they say so. Against 9 binding energies of H, O and small molecules on Ru, Rh and Ir, derived from measurements, the mean absolute error was 0.33 eV (29% of the mean size) in rev-vdW-DF2, 0.49 (43%) in r²SCAN+rVV10, 0.33 (29%) in optB88-vdW and 0.29 (25%) in RPBE. In rev-vdW-DF2, all of them were too strong. RPBE's error is mostly that of NH₃ and two alkanes, which it binds too weakly or not at all. In rev-vdW-DF2, 7 differences between them of over 0.2 eV (0.61 on average) were 25% off, and 100% had the right sign. So rev-vdW-DF2 missed our pass mark (0.2 eV and 25%, with differences under 50% off and 85% right in sign). Trends between faces are barely tested. No measured case had a halogen, a precursor or a large ligand, or was on Mo or a compound. In all 26 whole reactions that were checked against tabulated enthalpies (of metal halides, carbonyls and RuO₄), all four methods put the way from the gaseous precursor to the film too far uphill, by a mean 1.6 to 1.9 eV a molecule (47% to 57% of the mean size). Their spread doesn't show this error, and how it's shared among the steps is unknown."], "members": [{"member": "D0₂₃-ZrAl₃(110)", "rev-vdW-DF2": -0.38, "r²SCAN+rVV10": -0.36, "optB88-vdW": -0.4, "RPBE": -0.57}, {"member": "ZrSi₂(021)", "rev-vdW-DF2": -1.17, "r²SCAN+rVV10": -1.18, "optB88-vdW": -1.07, "RPBE": -1.02}], "agreement": {"margin": 0.05, "all methods but RPBE": {"on_each_member's_sign": {"agree": 2, "disagree": 0}, "on_each_pair's_order": {"agree": 1, "disagree": 0}}, "all methods": {"on_each_member's_sign": {"agree": 2, "disagree": 0}, "on_each_pair's_order": {"agree": 1, "disagree": 0}}, "r²SCAN+rVV10 against rev-vdW-DF2": {"on_each_member's_sign": {"agree": 2, "disagree": 0}, "on_each_pair's_order": {"agree": 1, "disagree": 0}, "mean_difference": 0.005, "mean_absolute_difference_as_percent_of_the_mean_size": 1.9, "mean_absolute_difference_in_changes_between_members_as_percent_of_their_mean_size": 3.8}, "optB88-vdW against rev-vdW-DF2": {"on_each_member's_sign": {"agree": 2, "disagree": 0}, "on_each_pair's_order": {"agree": 1, "disagree": 0}, "mean_difference": 0.04, "mean_absolute_difference_as_percent_of_the_mean_size": 7.7, "mean_absolute_difference_in_changes_between_members_as_percent_of_their_mean_size": 15.2}, "RPBE against rev-vdW-DF2": {"on_each_member's_sign": {"agree": 2, "disagree": 0}, "on_each_pair's_order": {"agree": 1, "disagree": 0}, "mean_difference": -0.02, "mean_absolute_difference_as_percent_of_the_mean_size": 21.9, "mean_absolute_difference_in_changes_between_members_as_percent_of_their_mean_size": 43.0}}}, {"quantity": "the barrier, as the rise from the reactants to the highest of them, the top and the products, in eV", "methods_and_checks": ["Plane-wave PAW DFT. rev-vdW-DF2 made the structures and vibrations, from starts that learned potentials proposed, and r²SCAN+rVV10, optB88-vdW and RPBE are single points on those structures. optB88-vdW is close kin to rev-vdW-DF2, so their agreement shows little, and RPBE has no dispersion, so it binds large fragments too weakly. A star marks what is adsorbed. Each fragment is alone in its cell on a clean face, where a film that grows is crowded and rough. Energies are electronic, with no zero-point energy unless they say so. Against 15 barriers of small molecules on Ru, Rh, Ir and NiAl, derived from measurements (three are those of functionals that match molecular beams, one of them RPBE), the mean absolute error was 0.41 eV (46% of the mean size) in rev-vdW-DF2, 0.50 (55%) in r²SCAN+rVV10, 0.35 (39%) in optB88-vdW and 0.16 (18%) in RPBE. On average rev-vdW-DF2 put the 7 from the gas 0.56 eV (77%) too low, the 5 splittings on the surface 0.29 eV (31%) too low and the 3 recombinations 0.28 eV (22%) too high. In rev-vdW-DF2, 29 differences between them of over 0.2 eV (0.87 on average) were 58% off, and 86% had the right sign. So rev-vdW-DF2 missed our pass mark (0.2 eV and 25%, with differences under 50% off and 85% right in sign). RPBE met it. Trends between faces are barely tested. No measured case had a halogen, a precursor or a large ligand, or was on Mo or a silicide. In all 26 whole reactions that were checked against tabulated enthalpies (of metal halides, carbonyls and RuO₄), all four methods put the way from the gaseous precursor to the film too far uphill, by a mean 1.6 to 1.9 eV a molecule (47% to 57% of the mean size). Their spread doesn't show this error, and how it's shared among the steps is unknown."], "members": [{"member": "D0₂₃-ZrAl₃(110)", "rev-vdW-DF2": 0.28, "r²SCAN+rVV10": 0.32, "optB88-vdW": 0.26, "RPBE": 0.24}, {"member": "ZrSi₂(021)", "rev-vdW-DF2": 0.13, "r²SCAN+rVV10": 0.22, "optB88-vdW": 0.19, "RPBE": 0.33}], "agreement": {"margin": 0.05, "all methods but RPBE": {"on_each_member's_sign": {"agree": 2, "disagree": 0}, "on_each_pair's_order": {"agree": 1, "disagree": 0}}, "all methods": {"on_each_member's_sign": {"agree": 2, "disagree": 0}, "on_each_pair's_order": {"agree": 0, "disagree": 1}}, "r²SCAN+rVV10 against rev-vdW-DF2": {"on_each_member's_sign": {"agree": 2, "disagree": 0}, "on_each_pair's_order": {"agree": 1, "disagree": 0}, "mean_difference": 0.065, "mean_absolute_difference_as_percent_of_the_mean_size": 31.7, "mean_absolute_difference_in_changes_between_members_as_percent_of_their_mean_size": 33.3}, "optB88-vdW against rev-vdW-DF2": {"on_each_member's_sign": {"agree": 2, "disagree": 0}, "on_each_pair's_order": {"agree": 1, "disagree": 0}, "mean_difference": 0.02, "mean_absolute_difference_as_percent_of_the_mean_size": 19.5, "mean_absolute_difference_in_changes_between_members_as_percent_of_their_mean_size": 53.3}, "RPBE against rev-vdW-DF2": {"on_each_member's_sign": {"agree": 2, "disagree": 0}, "on_each_pair's_order": {"agree": 0, "disagree": 1}, "mean_difference": 0.08, "mean_absolute_difference_as_percent_of_the_mean_size": 58.5, "mean_absolute_difference_in_changes_between_members_as_percent_of_their_mean_size": 160.0}}}]}